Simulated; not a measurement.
{"formula": "Ca3Cd3CoO8", "space_group": "R-3m", "property": "Bader charges", "method": {"name": "r²SCAN+U (U = 2.3 eV on Co), with Bader's analysis of the density", "program": "our DFT code", "known_error": "In our tests on over 100 crystals, our DFT code's and VASP's mean charges of an element differed by 0.01 e in the median, and by about 0.3 e at most, in perchlorates, where our DFT code's match a calculation with all the electrons."}, "notes": ["Sites are numbered by element in the order of the structure's list, and are given only where an element's atoms differ by 0.05 e or more.", "A Bader charge is not an oxidation state: in a salt it's usually smaller, and in an alloy it also counts how the atoms share the space.", "Our own script averages the atoms' charges, and gives any maximum of the density on a bond between two like atoms of a non-metal or metalloid to those atoms.", "The remaining notes are on the crystal's structure and ground state.", "In our tests on oxides, the gap in r²SCAN with a U missed measured ones by 0.5 eV on average, and was about as often too wide as too narrow.", "r²SCAN+U can choose the wrong magnetic order, or give one to a crystal that really has none."], "structure": {"cell": {"a": 6.603, "c": 15.938}, "sites": [["Ca", "9d", 0.5, 0, 0.5], ["Cd", "9e", 0.5, 0, 0], ["Co", "3a", 0, 0, 0], ["O", "6c", 0, 0, 0.2492], ["O", "18h", 0.1394, 0.8606, 0.0694]], "relaxed_in": "r²SCAN+U (U = 2.3 eV on Co)", "starting_structure": "a calculated one from the Alexandria database"}, "values": {"mean_charges_e": {"Ca": 1.55, "Cd": 1.24, "Co": 1.65, "O": -1.25}, "charges_of_unlike_sites_e": {"O1": -1.36, "O2": -1.22}, "mean_basin_volumes_Å3": {"Ca": 11.5, "Cd": 15.2, "Co": 7.1, "O": 14.0}}, "ground_state": {"method": "r²SCAN+U", "program": "our DFT code", "energy_above_hull_meV_per_atom": 55, "magnetic_order": "antiferromagnetic"}, "run_times": {"this_property": ["Our DFT code, r²SCAN+U single point with Bader charges (30 atoms, 108 k-points, spin-polarised): 29 s on 16 vCPUs (AMD EPYC)."]}}